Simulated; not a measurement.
{"formula": "TlCuHfSe3", "space_group": "Cmcm", "property": "surface energy and band edges", "of": {"face": "(0 4 1)", "termination": "half a plane of HfSe2, with Se at 0.18 Å beneath it as cut"}, "method": {"name": "r²SCAN on a slab", "program": "dft", "known_error": "In our r²SCAN tests on ten faces, ionisation energies were 0.8 eV too low on average and up to 1.7 (MgO and ZnO), and seven faces' affinities 0.4 eV off on average and up to 1.2; the surface energy is untested."}, "notes": ["The cut leaves half of one plane on each side, and a face that ends in a whole plane can have very different values.", "The slab is bare and stoichiometric. A learned potential (PET-OMat) chose its cut and starting positions, from which r²SCAN relaxed it, with its middle held. A reconstruction may have been missed.", "The remaining notes are on the crystal's structure and ground state.", "r²SCAN puts Cu's and Ag's filled d levels too high, so such a compound's gap is typically 0.6 to 1.1 eV too narrow, and can close."], "caution": "Some of these results are doubtful; see the notes after them.", "values": {"surface_energy_J_per_m2": 0.4, "ionisation_energy_eV": 4.85, "electron_affinity_eV": 4.14, "gap_at_face_eV": 0.71, "tensile_surface_stress_averaged_over_directions_N_per_m": 0.0, "outer_atoms_move_out_from_slab_middle_A": {"Se": {"least": 0.17, "greatest": 1.41}, "Hf": -0.34}}, "structure": {"cell": {"a": 3.848, "b": 14.698, "c": 10.142}, "sites": [["Tl", "4c", 0, 0.2516, 0.25], ["Cu", "4c", 0, 0.5375, 0.25], ["Hf", "4a", 0, 0, 0], ["Se", "4c", 0, 0.9355, 0.25], ["Se", "8f", 0, 0.3758, 0.549]], "relaxed_in": "r²SCAN", "starting_structure": "a calculated one from the Materials Project", "slab": {"atoms": 120, "thickness_A": 17.3, "surface_cell": {"a": 7.7, "b": 21.66, "gamma": 84.9}}}, "ground_state": {"method": "r²SCAN", "program": "dft", "energy_above_hull_meV_per_atom": 0, "magnetic_order": "none"}, "notes_on_the_results": {"notes": ["Relaxing moves Tl atoms by up to 3.1 Å, so the values are of a face that has rearranged, and may no longer end as it was cut.", "HSE06 wasn't run on this slab, and so gives no band edges, but it gives the crystal a gap of 1.25 eV.", "The cut breaks 14.5 Tl–Se (3.32 to 3.54 Å), 3.6 Hf–Se (2.70 to 2.71 Å) and 2.4 Cu–Se (2.44 Å) bonds per nm², besides 2.4 Cu–Hf (3.23 Å) contacts, for the two new faces together.", "The values leave out spin–orbit coupling, which takes the crystal's gap from 0.71 to 0.68 eV, and can move both band edges.", "Another cut of this face, which the learned potential puts about as low or lower, wasn't calculated to the end or failed a check."]}, "run_times": {"this_property": ["The learned potential PET-OMat, first guess at the structure, which DFT may not use (12 atoms): 9 s on 4 vCPUs (AMD EPYC).", "The learned potential PET-OMat, screening and relaxations of candidate slabs, 3 runs (at most 128 atoms): from 82 s (1 face) to 6.1 min (14 faces) on 16 vCPUs (AMD EPYC), summing to 10 min.", "r²SCAN relaxation in a fixed cell (24 atoms, 18 k-points, cell with vacuum, 6 steps): 94 s on 4 vCPUs (Intel Xeon 6975P-C).", "r²SCAN relaxation in a fixed cell, 5 runs (cell with vacuum): from 29 s (36 atoms, 18 k-points, 4 steps) to 28 min (120 atoms, 6 k-points, 23 steps) on 16 vCPUs, summing to 37 min.", "r²SCAN single point, 7 runs: from 23 s (24 atoms, 10 k-points, cell with vacuum) to 2.6 min (36 atoms, 24 k-points, cell with vacuum) on 4 vCPUs, summing to 7.2 min.", "r²SCAN single point, 10 runs: from 60 s (36 atoms, 16 k-points, cell with vacuum) to 6.1 min (60 atoms, 45 k-points, cell with vacuum) on 16 vCPUs, summing to 28 min.", "r²SCAN single point with band energies, 3 runs (cell with vacuum): from 54 s (36 atoms, 24 k-points, bands at 21 k-points) to 7.5 min (120 atoms, 8 k-points, bands at 11 k-points) on 16 vCPUs, summing to 14 min.", "r²SCAN single point with band energies (12 atoms, 81 k-points, bands at 1 k-point): 25 s on 4 vCPUs (Intel Xeon Platinum 8124M).", "HSE06 single point with band energies (12 atoms, 81 k-points, bands at 3 k-points): 65 s on 16 vCPUs (Intel Xeon).", "HSE06 single point, 2 runs (cell with vacuum): 1.8 min (24 atoms, 10 k-points) and 3.6 min (36 atoms, 5 k-points) on 16 vCPUs (Intel Xeon).", "Together these used 26 vCPU-hours.", "These runs were for 5 cuts of its faces together."]}}